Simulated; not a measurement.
{"formula": "Tl2Mn2VTe6", "space_group": "C2/m", "property": "band gap", "method": {"name": "HSE06, without phonons or spin–orbit coupling", "program": "dft", "known_error": "In our tests HSE06 left no gap in two magnets that are measured to have one of about 1 eV or more."}, "notes": ["The calculation keeps the crystal's symmetry, so it could miss a gap that needs orbitals or charges to order, or atoms to pair.", "The remaining notes are on the crystal's structure and ground state.", "r²SCAN+rVV10 can give a metal moments that are too large, or that the real one lacks, and can choose the wrong order."], "structure": {"cell": {"a": 6.952, "b": 12.034, "c": 8.096, "beta": 106.51}, "sites": [["Tl", "4g", 0, 0.1619, 0], ["Mn", "4h", 0, 0.3283, 0.5], ["V", "2c", 0, 0, 0.5], ["Te", "4i", 0.2767, 0, 0.3113], ["Te", "8j", 0.2327, 0.1657, 0.6985]], "relaxed_in": "r²SCAN+rVV10", "starting_structure": "a calculated one from the Alexandria database"}, "values": {"band_gap_eV": 0.0}, "ground_state": {"method": "r²SCAN+rVV10", "program": "dft", "energy_above_hull_meV_per_atom": 45, "band_gap_eV": 0.0, "band_gap_with_spin_orbit_eV": 0.0, "magnetic_order": "ferromagnetic"}, "notes_on_the_results": {"notes": ["Neither spin has a gap at the Fermi level in HSE06."]}, "run_times": {"this_property": ["HSE06 single point with band energies (11 atoms, 48 k-points, bands at 11 k-points, spin-polarised): 60 s on 16 vCPUs (AMD EPYC).", "HSE06 single point with band energies (11 atoms, 48 k-points, bands at 11 k-points, spin-polarised): 2.2 min on 32 vCPUs (Intel Xeon).", "PBEsol+U single point, 2 runs (11 atoms, 12 k-points, spin-polarised): 11 to 12 s each on 4 vCPUs (Intel Xeon).", "PBEsol+U search for the lowest filling of the orbitals (11 atoms, 12 k-points, spin-polarised, light settings): 54 s on 4 vCPUs (Intel Xeon).", "Together these used 91 vCPU-minutes."]}}